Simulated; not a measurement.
{"formula": "Ag3FeF8", "space_group": "P1", "property": "infrared spectrum", "method": {"name": "PBEsol+U (U = 5 eV on Ag and 3.5 eV on Fe), from the harmonic vibrations at Γ and the Born charges", "program": "dft", "known_error": "In our tests of r²SCAN on 200 measured infrared and Raman lines of 41 crystals, half of the frequencies were within 1.6% and nine in ten within 7%, soft ones worst, but no intensity was compared with a measurement; none of those tests was on a magnet or was in PBEsol+U."}, "notes": ["By symmetry, the optical modes are 33A, seen in both Raman and infrared spectra.", "Only a few kinds of bond are examined in naming a mode's motion, so it may also stretch others.", "The lines are at their harmonic, transverse frequencies. Stability away from Γ wasn't calculated. Intensities are areas, averaged over directions and for a mole of the formula as it's written. A relative one has the largest as 100. Only the main shares of the kinetic energy are given.", "The remaining notes are on the crystal's structure and ground state.", "r²SCAN+U can choose the wrong magnetic order, or give one to a crystal that really has none."], "caution": "Some of these results are doubtful; see the notes after them.", "values": {"infrared_active_lines": 33, "strongest_line_cm-1": 394, "its_intensity_km_per_mol": 365, "total_intensity_km_per_mol": 2773, "highest_polar_longitudinal_frequency_cm-1": 543, "lines": [{"frequency_cm-1": 41, "symmetry": "A", "relative_intensity": 0, "raman_active": true, "kinetic_energy": "Ag 86%"}, {"frequency_cm-1": 62, "symmetry": "A", "relative_intensity": 0, "raman_active": true, "kinetic_energy": "F 49%, Ag 42%"}, {"frequency_cm-1": 77, "symmetry": "A", "relative_intensity": 0, "raman_active": true, "kinetic_energy": "Ag 73%, F 19%"}, {"frequency_cm-1": 80, "symmetry": "A", "relative_intensity": 2, "raman_active": true, "kinetic_energy": "Ag 85%"}, {"frequency_cm-1": 101, "symmetry": "A", "relative_intensity": 1, "raman_active": true, "kinetic_energy": "Ag 52%, F 39%"}, {"frequency_cm-1": 112, "symmetry": "A", "relative_intensity": 3, "raman_active": true, "kinetic_energy": "Ag 46%, F 41%"}, {"frequency_cm-1": 117, "symmetry": "A", "relative_intensity": 4, "raman_active": true, "kinetic_energy": "F 52%, Ag 35%"}, {"frequency_cm-1": 123, "symmetry": "A", "relative_intensity": 1, "raman_active": true, "kinetic_energy": "F 78%, Ag 20%"}, {"frequency_cm-1": 124, "symmetry": "A", "relative_intensity": 3, "raman_active": true, "kinetic_energy": "Ag 51%, F 47%"}, {"frequency_cm-1": 138, "symmetry": "A", "relative_intensity": 6, "raman_active": true, "kinetic_energy": "F 63%, Ag 36%"}, {"frequency_cm-1": 145, "symmetry": "A", "relative_intensity": 5, "raman_active": true, "kinetic_energy": "F 80%"}, {"frequency_cm-1": 154, "symmetry": "A", "relative_intensity": 6, "raman_active": true, "kinetic_energy": "F 85%"}, {"frequency_cm-1": 170, "symmetry": "A", "relative_intensity": 2, "raman_active": true, "kinetic_energy": "F 93%"}, {"frequency_cm-1": 177, "symmetry": "A", "relative_intensity": 0, "raman_active": true, "kinetic_energy": "F 71%"}, {"frequency_cm-1": 189, "symmetry": "A", "relative_intensity": 24, "raman_active": true, "kinetic_energy": "F 72%, Ag 22%"}, {"frequency_cm-1": 193, "symmetry": "A", "relative_intensity": 9, "raman_active": true, "kinetic_energy": "F 91%"}, {"frequency_cm-1": 224, "symmetry": "A", "relative_intensity": 26, "raman_active": true, "kinetic_energy": "F 81%, Ag 15%"}, {"frequency_cm-1": 238, "symmetry": "A", "relative_intensity": 13, "raman_active": true, "kinetic_energy": "F 73%, Fe 23%"}, {"frequency_cm-1": 249, "symmetry": "A", "relative_intensity": 48, "raman_active": true, "kinetic_energy": "F 60%, Fe 34%"}, {"frequency_cm-1": 267, "symmetry": "A", "relative_intensity": 11, "raman_active": true, "kinetic_energy": "F 92%"}, {"frequency_cm-1": 282, "symmetry": "A", "relative_intensity": 5, "raman_active": true, "kinetic_energy": "F 99%"}, {"frequency_cm-1": 305, "symmetry": "A", "relative_intensity": 3, "raman_active": true, "kinetic_energy": "F 98%", "motion": "stretches Fe–F"}, {"frequency_cm-1": 323, "symmetry": "A", "relative_intensity": 3, "raman_active": true, "kinetic_energy": "F 97%", "motion": "stretches Fe–F"}, {"frequency_cm-1": 341, "symmetry": "A", "relative_intensity": 45, "raman_active": true, "kinetic_energy": "F 90%"}, {"frequency_cm-1": 361, "symmetry": "A", "relative_intensity": 86, "raman_active": true, "kinetic_energy": "F 77%", "motion": "stretches Fe–F"}, {"frequency_cm-1": 365, "symmetry": "A", "relative_intensity": 4, "raman_active": true, "kinetic_energy": "F 79%, Ag 19%"}, {"frequency_cm-1": 374, "symmetry": "A", "relative_intensity": 66, "raman_active": true, "kinetic_energy": "F 78%, Ag 17%"}, {"frequency_cm-1": 386, "symmetry": "A", "relative_intensity": 78, "raman_active": true, "kinetic_energy": "F 87%"}, {"frequency_cm-1": 394, "symmetry": "A", "relative_intensity": 100, "raman_active": true, "kinetic_energy": "F 88%"}, {"frequency_cm-1": 397, "symmetry": "A", "relative_intensity": 50, "raman_active": true, "kinetic_energy": "F 91%"}, {"frequency_cm-1": 403, "symmetry": "A", "relative_intensity": 54, "raman_active": true, "kinetic_energy": "F 65%, Fe 32%", "motion": "stretches Fe–F"}, {"frequency_cm-1": 477, "symmetry": "A", "relative_intensity": 3, "raman_active": true, "kinetic_energy": "F 98%", "motion": "stretches Fe–F"}, {"frequency_cm-1": 513, "symmetry": "A", "relative_intensity": 97, "raman_active": true, "kinetic_energy": "F 62%, Fe 37%", "motion": "stretches Fe–F"}]}, "structure": {"cell": {"a": 5.53, "b": 6.031, "c": 6.608, "alpha": 88.99, "beta": 88.49, "gamma": 63.61}, "sites": [["Ag", "1a", 0, 0, 0], ["Ag", "1a", 0.003, 0.5035, 0.7451], ["Ag", "1a", 0.4952, 0.5017, 0.249], ["Fe", "1a", 0.9907, 0.0208, 0.4945], ["F", "1a", 0.1893, 0.6534, 0.4885], ["F", "1a", 0.2036, 0.6107, 0.0086], ["F", "1a", 0.2179, 0.0035, 0.2579], ["F", "1a", 0.2178, 0.0691, 0.6812], ["F", "1a", 0.7247, 0.0382, 0.3136], ["F", "1a", 0.7915, 0.3921, 0.0033], ["F", "1a", 0.7941, 0.3898, 0.4868], ["F", "1a", 0.8051, 0.9677, 0.7354]], "relaxed_in": "r²SCAN+U (U = 2.5 eV on Fe)", "starting_structure": "a calculated one from the Alexandria database"}, "ground_state": {"method": "r²SCAN+U", "program": "dft", "energy_above_hull_meV_per_atom": 71, "magnetic_order": "antiferromagnetic", "kind_of_order_is_decided_in_this_method": false}, "notes_on_the_results": {"notes": ["In r²SCAN+U the gap is under 0.3 eV, so the crystal was relaxed again in PBEsol+U, with a U of 5 eV on Ag and 3.5 eV on Fe. These results are for that crystal, and the structure that is given is the one from which it began. The new cell is 4.3% larger, and its gap on the k-mesh is 0.87 eV.", "The second strongest line, at 513 cm⁻¹, is 97% as strong as the strongest, so a small error could make them change places.", "The Born charges, as means over directions and each element's atoms, are 1.83 for Ag, 3.25 for Fe and −1.09 for F. A line's dipole needn't follow from the mean Born charges, since their principal values run from 0.90 to 2.99 for Ag, from 2.19 to 4.09 for Fe and from −2.01 to −0.31 for F.", "The remaining notes are on the crystal's structure and ground state.", "The crystal's relaxation began in space group C222 with 12 atoms in the primitive cell, and didn't keep that symmetry.", "The magnetic order is undecided, since the lowest states are too close to rank with confidence.", "The crystal has moments on Ag, which has no U, and in our tests on such compounds so narrow a gap in r²SCAN+U was typically a seventh of HSE06's."]}, "run_times": {"this_property": ["PBEsol+U single point, 4 runs (24 atoms, spin-polarised): from 43 s to 59 s (both of those: 24 k-points) on 4 vCPUs (Intel Xeon), summing to 3.2 min.", "PBEsol+U single point, 2 runs (24 atoms, spin-polarised): 69 s (90 k-points) and 71 s (128 k-points) on 16 vCPUs (Intel Xeon).", "PBEsol+U search for the lowest filling of the orbitals, 2 runs (24 atoms, 8 k-points, spin-polarised, light settings): 38 s to 2.0 min each on 4 vCPUs (Intel Xeon).", "PBEsol+U relaxation (24 atoms, 60 k-points, spin-polarised, 8 steps): 2.6 min on 16 vCPUs (Intel Xeon).", "PBEsol+U single point with band energies, 2 runs (24 atoms, 90 k-points, spin-polarised): 87 s (bands at 45 k-points) and 2.3 min (bands at 188 k-points) on 16 vCPUs (Intel Xeon).", "PBEsol+U DFPT Γ-point phonons, permittivity and Born charges with their ground state (24 atoms, 60 k-points, further k-points of its own for the field's response, spin-polarised): 33 min on 16 vCPUs (Intel Xeon).", "Together these used 11 vCPU-hours."]}}